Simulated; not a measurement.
{"formula": "MnAl2Se2S2", "space_group": "C2", "property": "band gap and magnetic moments under pressure", "method": {"name": "r²SCAN, from cells of slightly less and more volume with the shape and atoms relaxed, at 0 K", "program": "dft", "known_error": "In our tests of r²SCAN on nine mostly stiff crystals without moments, the gap's dE/d ln V was on average 1.0 eV from the measured one and its dE/dP 7 meV per GPa, though a soft crystal's error per GPa can be many times that, and those tests say nothing of a magnet's slopes."}, "notes": ["The remaining notes are on the crystal's structure and ground state.", "r²SCAN can choose the wrong magnetic order, or give one to a crystal that really has none."], "caution": "The crystal's structure or ground state is in some doubt; see the notes after the results.", "structure": {"cell": {"a": 7.838, "b": 10.487, "c": 5.538, "beta": 133.85}, "sites": [["Mn", "2a", 0, 0, 0], ["Al", "2a", 0, 0.5057, 0], ["Al", "2b", 0, 0.2635, 0.5], ["Se", "4c", 0.2343, 0.6416, 0.4818], ["S", "4c", 0.2249, 0.3796, 0.9786]], "relaxed_in": "r²SCAN", "starting_structure": "a calculated one from the Open Quantum Materials Database"}, "values": {"gap_slope_with_pressure_meV_per_GPa": -35.0, "gap_slope_with_log_volume_eV": 1.48, "least_direct_gap_slope_with_log_volume_eV": 2.75, "log_moment_slope_with_log_volume": 0.04, "hydrostatic_bulk_modulus_GPa": 42.3}, "ground_state": {"method": "r²SCAN", "program": "dft", "energy_above_hull_meV_per_atom": 5, "band_gap_eV": 2.71, "magnetic_order": "antiferromagnetic"}, "notes_on_the_results": {"notes": ["With 2% less and more volume (steps of 0.02 in ln V), and the shape and atoms relaxed, in the same magnetic order, the pressure changes by +0.88 and −0.81 GPa, which is a bulk modulus of 42.3 GPa. Each 1% of volume changes a by 0.33%, b by 0.24% and c by 0.38%, and the angles too.", "The r²SCAN gap changes by −32 meV when squeezed and by +27 meV when stretched, so dE/d ln V is 1.48 eV and dE/dP is −35.0 meV per GPa.", "The least direct gap changes by −56 meV when squeezed and by +54 meV when stretched, so its dE/d ln V is 2.75 eV and its dE/dP is −65.0 meV per GPa.", "The integral of the spin density's size, which is 0.71 μB per atom, changes by −0.08% when squeezed and by +0.08% when stretched, so d ln m/d ln V is 0.04.", "The remaining notes are on the crystal's structure and ground state.", "Without a U, the gap in r²SCAN of a compound with moments on an open d shell can be several times too narrow."]}, "run_times": {"this_property": ["r²SCAN relaxation in a fixed cell, 9 runs (14 atoms, 140 k-points, spin-polarised): from 32 s (1 step) to 80 s (4 steps) on 16 vCPUs (AMD EPYC), summing to 9.3 min.", "r²SCAN single point with band energies, 3 runs (14 atoms, 140 k-points, spin-polarised): from 29 s (bands at 55 k-points) to 41 s (bands at 56 k-points) on 16 vCPUs (AMD EPYC), summing to 1.8 min.", "Together these used 3.0 vCPU-hours."]}}